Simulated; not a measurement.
{"formula": "La2Rh4InSn3", "space_group": "P-4m2", "property": "relaxed structure and formation energy", "method": {"name": "r²SCAN", "program": "dft", "known_error": "On alloys and other crystals with few anions or none in our tests, it missed measured formation enthalpies by 0.05 eV per atom and volumes by 1.5% on average. Its competing phases and elements may have used any of our builds. Put on one zero, their energies agreed within 0.13 meV per atom in nine of ten, but about one magnetic run in fifty ended in another state."}, "notes": ["A learned potential took the relaxation's first steps, and DFT finished it. No distortion of lower symmetry was looked for, except any that an order of spins or orbitals brings, so the crystal may be unstable against one.", "The values with spin–orbit coupling rest on a further run, with no atom moved. All the others leave it out.", "The hull is built from a list of measured and predicted phases of these elements, in the same method. Most of those were relaxed by a learned potential and then loosely by DFT, which in a few left the potential's cell as it was.", "In our tests the cohesive energies of 22 transition metals missed by 0.4 eV per atom on average, and a compound carries its elements' errors in proportion.", "The states at the Fermi level are averaged over about 0.1 eV.", "A label such as Rh1 counts that element's sites, in the structure's order.", "Our list of phases has no other structure of this formula, so none was compared.", "r²SCAN puts grey tin, the reference for Sn, about 0.1 eV per atom too far below white tin, the metal (against the real difference in Mehl et al., arXiv:2010.07168). So a metal's formation energy can be about 0.1 eV too high for each Sn atom, as our fit to measured intermetallics also finds, with a wide scatter. That changes its energy above the hull only where elemental Sn is a competing phase."], "structure": {"cell": {"a": 4.501, "c": 10.78}, "sites": [["La", "2g", 0, 0.5, 0.2471], ["Rh", "1a", 0, 0, 0], ["Rh", "1b", 0.5, 0.5, 0], ["Rh", "2g", 0, 0.5, 0.6342], ["In", "1c", 0.5, 0.5, 0.5], ["Sn", "1d", 0, 0, 0.5], ["Sn", "2g", 0, 0.5, 0.8733]], "relaxed_in": "r²SCAN", "before_relaxation": {"source": "a calculated one from the Alexandria database", "space_group": "P-4m2", "cell": {"a": 4.503, "c": 10.941}, "sites": [["La", "2g", 0, 0.5, 0.2482], ["Rh", "1a", 0, 0, 0], ["Rh", "1b", 0.5, 0.5, 0], ["Rh", "2g", 0, 0.5, 0.6356], ["In", "1c", 0.5, 0.5, 0.5], ["Sn", "1d", 0, 0, 0.5], ["Sn", "2g", 0, 0.5, 0.8724]]}}, "values": {"formation_energy_eV_per_atom": -0.784, "energy_above_hull_meV_per_atom": 7, "cohesive_energy_eV_per_atom": 4.96, "band_gap_eV": 0.0, "states_at_fermi_level_per_eV_per_atom": 0.68, "unenhanced_sommerfeld_coefficient_mJ_per_K2_per_mol_of_atoms": 1.61, "density_g_per_cm3": 8.82, "volume_Å3_per_atom": 21.83, "magnetic_order": "none", "formation_energy_with_spin_orbit_eV_per_atom": -0.784, "band_gap_with_spin_orbit_eV": 0.0, "states_at_fermi_level_with_spin_orbit_per_eV_per_atom": 0.68, "dimensions_of_bonding": 3, "is_polar": false, "nearest_neighbours_Å": {"Rh–Sn": 2.58, "Rh–In": 2.68, "La–Rh": 3.43}, "neighbours": {"La": "8 Rh (4 at 3.43 and 4 at 3.49 Å), 6 Sn (4 at 3.44 and 2 at 3.54 Å) and 2 In at 3.54 Å [1 more Sn at 4.03 Å]", "Rh1 and Rh2": "4 Sn at 2.63 Å, 4 Rh at 3.18 Å and 4 La at 3.49 Å", "Rh3": "3 Sn (1 at 2.58 and 2 at 2.68 Å), 2 In at 2.68 Å and 4 La at 3.43 Å", "In": "4 Rh at 2.68 Å, 4 Sn at 3.18 Å and 4 La at 3.54 Å [distorted cuboctahedron]", "Sn1": "4 Rh at 2.68 Å, 4 In at 3.18 Å and 4 La at 3.54 Å [distorted cuboctahedron]", "Sn2": "5 Rh (1 at 2.58 and 4 at 2.63 Å) and 4 La at 3.44 Å [1 more La at 4.03 Å]"}, "lowest_mixture_of_other_formulas": [{"formula": "LaRh2Sn2", "space_group": "P4/nmm", "share_of_atoms": 0.5, "formation_energy_eV_per_atom": -0.813, "structure_is_from": "OQMD"}, {"formula": "LaRhSn", "space_group": "P-62m", "share_of_atoms": 0.3, "formation_energy_eV_per_atom": -0.937, "structure_is_from": "the Materials Project"}, {"formula": "RhIn", "space_group": "Pm-3m", "share_of_atoms": 0.2, "formation_energy_eV_per_atom": -0.515, "structure_is_from": "the Materials Project"}], "energy_above_that_mixture_meV_per_atom": 7}, "notes_on_the_results": {"notes": ["The formation energy is relative to double hcp La, fcc Rh, tetragonal In and grey Sn.", "No lower state came from starting with parallel or opposed spins."]}, "run_times": {"relaxation_and_ground_state": ["The learned potential PET-MAD, first guess at the structure, which DFT may not use (10 atoms): 14 s on 4 vCPUs (AMD EPYC).", "r²SCAN single point, 11 runs: from 11 s (10 atoms, 144 k-points, light settings) to 43 s (20 atoms, 72 k-points, spin-polarised, light settings) on 4 vCPUs (AMD EPYC), summing to 4.7 min.", "r²SCAN single point (20 atoms, 72 k-points, spin-polarised, light settings): 19 s on 16 vCPUs (AMD EPYC).", "r²SCAN relaxation (10 atoms, 196 k-points, 6 steps): 9 s on 16 vCPUs (AMD EPYC).", "r²SCAN single point with band energies (10 atoms, 196 k-points, bands at 121 k-points): 11 s on 16 vCPUs (AMD EPYC).", "r²SCAN single point with density of states (10 atoms, 147 k-points, 1,176-point k-mesh for the density of states): 16 s on 16 vCPUs (AMD EPYC).", "r²SCAN+SOC single point with density of states (10 atoms, 147 k-points, 1,176-point k-mesh for the density of states): 54 s on 16 vCPUs (AMD EPYC).", "Together these used 49 vCPU-minutes."]}}